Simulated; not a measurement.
{"formula": "BaAsS2", "space_group": "P2_1/c", "property": "effective masses", "method": {"name": "r²SCAN+rVV10 without spin–orbit coupling or phonons, as the bare bands' conductivity masses, averaged over each edge's carriers at 300 K", "program": "The DFT code and BoltzTraP2 26.3.1", "known_error": "In our tests against HSE06 with spin–orbit coupling, r²SCAN's mean masses were 8% off for the electrons of 12 semiconductors and 13% off for the holes of nine, which were mostly too light."}, "notes": ["A carrier's mass is the harmonic mean over directions.", "The distance to the next band is the least at one k-point, among the states within 0.1 eV of the edge.", "Spin–orbit coupling splits a degenerate valence top, and can make the holes' density-of-states mass lighter.", "Coordinates of k are in the reciprocal axes of the conventional cell.", "The remaining notes are on the crystal's structure and ground state.", "The gap in r²SCAN+rVV10 is typically 20 to 30% too narrow, by our tests."], "structure": {"cell": {"a": 5.675, "b": 8.088, "c": 9.677, "beta": 95.41}, "sites": [["Ba", "4e", 0.1176, 0.0357, 0.2684], ["As", "4e", 0.4768, 0.1534, 0.9713], ["S", "4e", 0.135, 0.724, 0.5059], ["S", "4e", 0.3893, 0.1255, 0.742]], "relaxed_in": "r²SCAN+rVV10", "starting_structure": "a calculated one from the Alexandria database"}, "values": {"electron_mass_mₑ": 0.78, "electron_masses_by_direction_mₑ": {"at 25° from [101]": 0.58, "at 4° from [10−1]": 0.67, "along b": 1.6}, "electron_density_of_states_mass_mₑ": 1.4, "effective_density_of_conduction_states_at_300_K_per_cm3": 4e+19, "conduction_bottom_at": "near k = (0.5, 0.35, 0)", "distance_to_the_next_conduction_band_eV": 0.0, "hole_mass_mₑ": 1.4, "hole_masses_by_direction_mₑ": {"at 5° from a": 0.59, "at 5° from the normal to the ab plane": 2.6, "along b": 7.6}, "hole_density_of_states_mass_mₑ": 4.9, "effective_density_of_valence_states_at_300_K_per_cm3": 2.7e+20, "valence_top_at": "zone-boundary point k = (0.5, 0.5, −0.5)", "distance_to_the_next_valence_band_eV": 0.0}, "ground_state": {"method": "r²SCAN+rVV10", "program": "dft", "energy_above_hull_meV_per_atom": 27, "magnetic_order": "none"}, "notes_on_the_results": {"notes": ["Two bands meet at the valence top."]}, "run_times": {"this_property": ["r²SCAN+rVV10 single point with band energies, 6 runs (16 atoms, 24 k-points): from 10 s (bands at 48 k-points) to 27 s (bands at 320 k-points) on 16 vCPUs (AMD EPYC), summing to 1.9 min.", "r²SCAN+rVV10 single point with band energies (16 atoms, 24 k-points, bands at 2 k-points): 11 s on 4 vCPUs (AMD EPYC).", "BoltzTraP2, band interpolation and Boltzmann transport (16 atoms, 5 bands, 619 irreducible k-points): 21 s on 4 vCPUs (AMD EPYC).", "Together these used 33 vCPU-minutes."]}}